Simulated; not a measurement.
{"formula": "Ta2VFe", "space_group": "P4/mmm", "property": "relaxed structure and formation energy", "method": {"name": "r²SCAN", "program": "our DFT code", "known_error": "On magnetic metals in our tests, it missed measured formation enthalpies by 0.08 eV per atom and volumes by 2% on average. Its competing phases and elements may have used any of our builds. Put on one zero, their energies agreed within 0.13 meV per atom in nine of ten, but about one magnetic run in fifty ended in another state."}, "notes": ["A learned potential took the relaxation's first steps, and DFT finished it. No distortion of lower symmetry was looked for, except any that an order of spins or orbitals brings, so the crystal may be unstable against one.", "The values with spin–orbit coupling rest on a further run, with no atom moved and the spins started along c. All the others leave it out. In our tests on six compounds, our DFT code and VASP differed by 0.01 eV per atom on average in the coupling's effect on the formation energy.", "The hull is built from a list of measured and predicted phases of these elements, in the same method. Most of those were relaxed by a learned potential and then loosely by DFT, which in a few left the potential's cell as it was.", "In our tests the cohesive energies of 22 transition metals missed by 0.4 eV per atom on average, and a compound carries its elements' errors in proportion.", "The states at the Fermi level are averaged over about 0.1 eV.", "The formation energy is relative to bcc Ta, bcc V and ferromagnetic bcc Fe.", "r²SCAN puts the magnetic metals Cr, Fe and Co too low in energy beside many of their compounds, so one that has been made can seem unstable, most of all where that element is among its competing phases. In our tests, the formation energies of CoSb, Co₂P, Zr₂Co, HfCo₂, FeGe, FeSi and Cr₃Si lay about 0.1 to 0.2 eV per atom above measured ones, but those of Pt's alloys with Cr or Fe (CrPt₃, FePt, FePt₃ and Fe₃Pt) lay about as far below.", "r²SCAN can give a metal moments that are too large, or that the real one lacks, and can choose the wrong order."], "structure": {"cell": {"a": 3.088, "c": 6.281}, "sites": [["Ta", "2g", 0, 0, 0.2569], ["V", "1c", 0.5, 0.5, 0], ["Fe", "1d", 0.5, 0.5, 0.5]], "relaxed_in": "r²SCAN", "before_relaxation": {"source": "a calculated one from the Alexandria database", "space_group": "P4/mmm", "cell": {"a": 3.099, "c": 6.253}, "sites": [["Ta", "2g", 0, 0, 0.2554], ["V", "1c", 0.5, 0.5, 0], ["Fe", "1d", 0.5, 0.5, 0.5]]}}, "values": {"formation_energy_eV_per_atom": -0.053, "energy_above_hull_meV_per_atom": 57, "cohesive_energy_eV_per_atom": 6.37, "band_gap_eV": 0.0, "states_at_fermi_level_per_eV_per_atom": 0.73, "unenhanced_sommerfeld_coefficient_mJ_per_K2_per_mol_of_atoms": 1.72, "density_g_per_cm3": 12.99, "volume_Å3_per_atom": 14.98, "magnetic_order": "ferrimagnetic", "kind_of_order_is_decided_in_this_method": true, "net_moment_μB_per_formula_unit": 0.03, "formation_energy_with_spin_orbit_eV_per_atom": -0.065, "band_gap_with_spin_orbit_eV": 0.0, "states_at_fermi_level_with_spin_orbit_per_eV_per_atom": 0.72, "dimensions_of_bonding": 3, "is_polar": false, "nearest_neighbours_Å": {"Ta–Fe": 2.66, "Ta–V": 2.72}, "neighbours": {"Ta": "4 Fe at 2.66 Å, 4 V at 2.72 Å and 6 Ta (1 at 3.05, 4 at 3.09 and 1 at 3.23 Å)", "V": "8 Ta at 2.72 Å, 4 V at 3.09 Å and 2 Fe at 3.14 Å", "Fe": "8 Ta at 2.66 Å, 4 Fe at 3.09 Å and 2 V at 3.14 Å"}, "lowest_mixture_of_other_formulas": [{"formula": "Ta2VFe3", "space_group": "P6_3/mmc", "share_of_atoms": 0.375, "formation_energy_eV_per_atom": -0.139, "structure_is_by_analogy": true}, {"formula": "Ta2V3Fe", "space_group": "R-3m", "share_of_atoms": 0.375, "formation_energy_eV_per_atom": -0.148, "structure_is_by_analogy": true}, {"formula": "Ta", "space_group": "P-42_1m", "share_of_atoms": 0.25, "formation_energy_eV_per_atom": -0.01, "lies_below_the_elements_reference": true, "structure_is_from": "the Materials Project"}], "energy_above_that_mixture_meV_per_atom": 57}, "notes_on_the_results": {"notes": ["Another structure of this formula, one built by analogy in space group Fm-3m, lies 43 meV per atom above the crystal."]}, "run_times": {"relaxation_and_ground_state": ["The learned potential PET-OMat, first guess at the structure, which DFT may not use (4 atoms): 14 s on 4 vCPUs (AMD EPYC).", "Our DFT code, r²SCAN single point, 4 runs (spin-polarised): from 25 s (4 atoms, 512 k-points, light settings) to 53 s (4 atoms, 144 k-points) on 4 vCPUs (Intel Xeon), summing to 2.5 min.", "Our DFT code, r²SCAN relaxation (4 atoms, 576 k-points, spin-polarised, 5 steps): 22 s on 4 vCPUs (Intel Xeon).", "Our DFT code, r²SCAN relaxation, 3 runs (spin-polarised): from 23 s (8 atoms, 300 k-points, 5 steps) to 49 s (4 atoms, 3,388 k-points, 6 steps) on 16 vCPUs (Intel Xeon), summing to 95 s.", "Our DFT code, r²SCAN single point, 14 runs (light settings): from 6 s (4 atoms, 512 k-points) to 55 s (8 atoms, 256 k-points, spin-polarised) on 4 vCPUs (Intel Xeon), summing to 5.2 min.", "Our DFT code, r²SCAN single point (8 atoms, 1,792 k-points, spin-polarised): 53 s on 16 vCPUs (Intel Xeon).", "Our DFT code, r²SCAN single point with band energies (4 atoms, 3,584 k-points, bands at 325 k-points, spin-polarised): 13 s on 16 vCPUs (Intel Xeon).", "Our DFT code, r²SCAN single point with density of states (4 atoms, 2,744 k-points, spin-polarised): 16 s on 16 vCPUs (Intel Xeon).", "Our DFT code, r²SCAN+SOC single point with density of states (4 atoms, 2,744 k-points): 39 s on 16 vCPUs (Intel Xeon).", "Together these used 91 vCPU-minutes."]}}